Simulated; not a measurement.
{"formula": "Cs2TiSnO4", "space_group": "Pmmn", "property": "effective masses", "method": {"name": "r²SCAN without spin–orbit coupling or phonons, as the bare bands' conductivity masses, averaged over each edge's carriers at 300 K", "program": "The DFT code and BoltzTraP2 26.3.1", "known_error": "We have no test on bands as narrow as its holes', whose masses depend strongly on the functional, and whose real carriers often hop as small polarons, while in our tests the electrons' masses of 12 semiconductors were 8% off HSE06's."}, "notes": ["A carrier's mass is the harmonic mean over directions.", "The distance to the next band is the least at one k-point, among the states within 0.1 eV of the edge.", "Coordinates of k are in the reciprocal axes of the conventional cell.", "The remaining notes are on the crystal's structure and ground state.", "In a wide-gap oxide of Ti, V, Nb, Ta, Mo or W, the gap in r²SCAN is typically 0 to 15% below the measured edge of absorption, by our tests."], "values": {"electron_mass_mₑ": 1.1, "electron_masses_by_direction_mₑ": {"along a": 0.89, "along b": 0.9, "along c": 2.0}, "electron_density_of_states_mass_mₑ": 1.9, "effective_density_of_conduction_states_at_300_K_per_cm3": 6.3e+19, "conduction_bottom_at": "near k = (0.27, 0, 0)", "distance_to_the_next_conduction_band_eV": 0.3, "hole_mass_mₑ": 3.1, "hole_masses_by_direction_mₑ": {"along b": 1.8, "along a": 3.0, "along c": 14}, "hole_density_of_states_mass_mₑ": 8.0, "effective_density_of_valence_states_at_300_K_per_cm3": 5.7e+20, "valence_top_at": "near k = (0.3, 0, 0.5)", "distance_to_the_next_valence_band_eV": 0.0}, "structure": {"origin_choice": 2, "cell": {"a": 6.148, "b": 8, "c": 6.963}, "sites": [["Cs", "4e", 0.25, 0.512, 0.2079], ["Ti", "2a", 0.25, 0.25, 0.6227], ["Sn", "2b", 0.25, 0.75, 0.7224], ["O", "4e", 0.25, 0.0621, 0.7616], ["O", "4f", 0.5021, 0.25, 0.4731]], "relaxed_in": "r²SCAN", "starting_structure": "a calculated one from the Alexandria database"}, "ground_state": {"method": "r²SCAN", "program": "dft", "energy_above_hull_meV_per_atom": 59, "magnetic_order": "none"}, "run_times": {"this_property": ["r²SCAN single point with band energies, 6 runs (16 atoms, 36 k-points): from 13 s (bands at 87 k-points) to 33 s (bands at 320 k-points) on 16 vCPUs (Intel Xeon), summing to 2.4 min.", "r²SCAN single point with band energies (16 atoms, 36 k-points, bands at 2 k-points): 13 s on 4 vCPUs (Intel Xeon).", "BoltzTraP2, band interpolation and Boltzmann transport (16 atoms, 4 bands, 562 irreducible k-points): 13 s on 4 vCPUs (AMD EPYC).", "Together these used 40 vCPU-minutes."]}}